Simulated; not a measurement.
{"film": "amorphous In–Ga–Zn oxide (In:Ga:Zn = 2:1:1)", "defect": "one N in place of an O", "series": "N atoms in place of O in amorphous In–Ga–Zn oxide (In:Ga:Zn = 2:1:1), from site to site", "method": "Plane-wave PAW DFT in our DFT code, at the one k-point (¼, ¼, ¼) and at the film's own fixed lattice. r²SCAN found the structures, with the middle of a smooth cutoff at 330 eV in the searches and then at 540 eV. HSE06, DD-PBE0 and HISS are single points at those structures, at 510 eV. DD-PBE0 has 1/ε∞ = 0.267 of exact exchange, by the film's calculated ε∞, and HISS is a double range-separated hybrid. An even number of electrons was relaxed without spin, and then tested for a lower magnetic state in r²SCAN, but not in the hybrids. \"HSE06, relaxed\" is no single point, but has each structure converged again in HSE06. At each charge DFT relaxed starting structures about the site. Where a first round of those gave a form of the wanted sort, with an even number of electrons, a learned potential proposed more. The lowest form of that sort was taken, which needn't be the lowest in the cell. Where hops were searched, it then settled, step by step, into any lower minimum that it reaches with its charge kept, either over less than 0.2 eV or, if that minimum is no hop away, by a way no higher than its lowest hop. The film wasn't annealed about it. At −1 it's the ion N³⁻ at the chosen O's site, or within 2.5 Å of it. At 0 that N has one hole, and at +1 it's bonded to a neighbouring O, wherever the two then lie. A lone N with two holes, or one that is bonded to several O, wasn't searched. A single hole counts as trapped if two atoms have at least 0.45 of its spin in r²SCAN, by Hirshfeld's moments. r²SCAN tends to spread a hole, and to distort the film too little about it. It may find none where a hybrid would, and the hybrids' single points may bind one too weakly. That, or a missed form, would make the correlation energy U too low. A formation energy has the Fermi level at the same method's conduction edge, counts N from ½N₂ and O from ½O₂ at rest, and has Kumagai and Oba's correction for a charge's images. A level (q/q′) is the Fermi level at which those charges' lowest forms tie. Unless they say otherwise, levels are counted from the same method's conduction edge in the perfect cell, with its atoms at rest, so a positive one is in the band. The valence edge is that cell's highest filled level, and a level under it means that the holes would rather be in the band. Two charges' forms may lie at different places, and what is calculated from both then includes the energy of that move. The edges are from a 2×2×2 mesh through Γ. Electrons that spread over more than a quarter of the atoms are the band's, and give no value. Atoms' charges and spins, lengths and harmonic wavenumbers are r²SCAN's, the last with all but the defect's own atoms held. A free energy adds the ideal gases, those atoms' modes and an O₂'s spin states, less the chosen O's three modes for each O of the film that those atoms include or replace, and no other change in the film's vibrations or edges. To see whether the glass itself had relaxed, each of r²SCAN's forms was undone and relaxed, which can miss a gain. A form one hop away wasn't, and may include one. It's the end of a hop that was recorded, and others may end lower. In, Ga and Zn count as bonded to O, F or N within 2.65, 2.35 and 2.5 Å, and to Cl within 0.35 more. Two anions are bonded within 2.1 Å, or 2.3 with Cl. A metal's count of O leaves out an added O₂. Its bond to O is broken or made if it passes that length by 0.15 Å on both sides. Coordinates are in Å from the middle of the defect's anions, or from the O that has most of a lone hole, as are a form's distances to the chosen site and to other forms. The film's change leaves out any atom that is added or taken out, with its bonds.", "film's_making": "The film is modelled by 8 cubic, periodic and stoichiometric cells of 171 atoms, with no surface and no hydrogen of their own. A learned potential cooled each from a melt, at 10 K/ps from 1,900 to 700 K, at no pressure. r²SCAN relaxed the cells to zero pressure, though a cube keeps a shear stress of about 1 GPa, and aged them: it put a vacancy (neutral, and +2) or a proton at each O, or a hydride beside each metal atom, relaxed, undid that and relaxed again, and kept any form that was over 0.04 eV lower with no O–O or metal–metal bond. A wider search can still find lower ones. A sputtered or ALD film isn't made so, and its structure may differ.", "known_errors": "At 30 sites of ten such defects in three compositions, r²SCAN's search was repeated with up to twice the starts and other random shakes. Of their 55 forms, 51 kept their energy within 0.05 eV. The other four differed by 0.3 to 0.5 eV (20 to 35% of r²SCAN's mean gap), two each way, so a search can miss a lower form. In cells four times as large, relaxed again in r²SCAN at the lower cutoff and with no new search, 55 formation energies moved by 0.13 eV, and 39 levels by 0.12 (root mean squares; both about 9% of that gap). Those of charged added O, of two holes and of two trapped electrons moved by up to 0.5. At the same structures, 16 r²SCAN levels differed in VASP by 0.04 eV, and 47 formation energies by 0.08 (root mean squares; 3 and 6% of that gap). From each method's conduction edge, 27 two-electron levels of added O, and of N, F or Cl in an O's place, lay on average 0.60 eV higher in r²SCAN than in the RPA with G₀W₀'s edge, and 0.42 higher in HSE06 (20 and 14% of G₀W₀'s gap). DD-PBE0's and HISS's differed from the RPA's by 2 and 4% of it (root mean squares).", "lab_check": "No energy or level of this defect in an amorphous film was compared with a measurement, so those and their trends with composition are unchecked. In crystals, the enthalpies of making Zn₃N₂, GaN and InN from their metals' oxides and N₂, with O₂ given off, were compared with measured ones, at 298 K and with r²SCAN's harmonic modes. HSE06's were 8% too low (0.39 eV for each N; a root mean square), which misses our bar of 0.2 eV, DD-PBE0's 8%, r²SCAN's 6% and HISS's 3%. HSE06's changes between metals were off by 22% of the measured changes, within our bar of 50%. In crystalline ZnO, the (0/−1) level's depth under the conduction edge was compared with a measured optical threshold. HSE06's was 45% too shallow (0.95 eV), which misses our bar of 0.3 eV, r²SCAN's 72%, DD-PBE0's 30% and HISS's 27%, though a threshold can overstate a level's depth. There HSE06 puts most of the neutral form's hole on N, as is observed. The level's change between oxides is unchecked. HSE06's gap of amorphous InGaZnO₄ is 21% under measured ones, and DD-PBE0's and HISS's are 8 to 9% over.", "cell": {"atoms": "In36 Ga18 Zn18 O99", "side_Å": 13.11, "film's_density_g/cm³": 6.1}, "site": "cell 7, site 160 (Ga2Zn), an O that was chosen at random, apart from its cell's others", "that_O_in_the_perfect_film": {"its_metals_(and_how_many_O_each_has)": "Ga at 1.83 Å (4 O), Ga at 1.84 Å (4 O), Zn at 2.03 Å (5 O)", "Bader_charge_e": -1.31, "electron's_potential_energy_over_the_mean_at_O_eV": 0.05, "atoms_within_3.5_Å_of_it_xyz": "O 0.00 0.00 0.00; Ga -0.70 1.48 0.81; Ga 1.69 -0.73 0.15; Zn -0.83 -1.52 1.07; Ga -1.65 -0.91 -1.75; O 0.90 -2.44 -0.08; O -1.96 0.56 1.87; O -1.39 0.79 -2.27; O -2.19 -1.70 -0.20; O 1.39 2.04 -1.46; O 2.35 -0.17 1.77; O 0.83 2.57 1.22; O -1.72 2.72 -0.05; O -0.09 -1.68 2.76; O -0.31 -1.71 -2.76; O 3.15 -0.39 -0.92"}, "cell's_gap_eV": {"r²SCAN": 1.35, "HSE06": 2.47, "DD-PBE0": 3.33, "HISS": 3.39, "HSE06, relaxed": 2.51}, "calculated_static_permittivity_in_the_correction": 13.8, "charges": [{"charge": "+1", "starting_structures": "33", "it_is": "N bonded to an O", "bonds": ["O–N at 1.528 Å"], "its_anions": [{"atom": "O", "its_metals_(and_how_many_O_each_has)": "Ga at 1.89 Å (4 O), In at 2.44 Å (6 O), In at 2.65 Å (5 O)", "Bader_charge_e": -0.9}, {"atom": "N", "its_metals_(and_how_many_O_each_has)": "Ga at 1.90 Å (3 O), Ga at 1.96 Å (3 O), Zn at 2.10 Å (3 O)", "Bader_charge_e": -0.93}], "from_the_chosen_site_Å": 1.14, "film's_change": {"furthest_move": "O by 0.88 Å", "move_over_0.5_Å": "3 O", "bonds_broken": "1 In–O", "bonds_made": "1 Zn–O"}, "atoms_within_3.5_Å_xyz": "O -0.38 0.16 -0.64; N 0.38 -0.16 0.64; Ga -1.16 -1.54 -0.95; Ga -0.16 1.22 1.84; Ga 2.16 -0.95 0.81; Zn -0.26 -1.77 1.83; O 2.10 1.71 -0.57; O -1.17 2.43 0.92; O -1.62 -2.28 0.64; In -2.16 1.81 -0.82; O 0.23 -2.19 -1.97; In 1.00 1.71 -2.29; O -1.40 0.23 2.83; O 1.46 -2.73 0.72; O 1.37 2.29 2.17", "its_own_atoms'_wavenumbers_cm⁻¹": [769, 704, 550, 472, 321, 299], "highest_filled_Kohn–Sham_level,_where_it's_over_the_valence_edge_and_lies_at_the_defect,_from_the_conduction_edge_eV": {"r²SCAN": -1.19, "HSE06": -2.22, "DD-PBE0": -3.07, "HISS": -3.14, "HSE06, relaxed": -2.16}, "formation_energy_eV": {"r²SCAN": 5.25, "HSE06": 5.44, "DD-PBE0": 5.85, "HISS": 6.17, "HSE06, relaxed": 5.46}, "of_which_the_images'_correction_in_r²SCAN_eV": 0.09, "to_add_for_a_free_energy_eV": {"against": "1 bar of N₂ and 0.2 bar of O₂"}}, {"charge": "0", "starting_structures": "7, of which 1 shared their charge with a band, or had no bond to hold it", "its_anions": [{"atom": "N", "its_metals_(and_how_many_O_each_has)": "Ga at 1.90 Å (3 O), Ga at 1.91 Å (3 O), Ga at 1.96 Å (3 O), Zn at 2.39 Å (3 O)", "Bader_charge_e": -1.24, "spin": 0.67}], "atoms_with_at_least_0.1_of_the_hole's_spin": [{"atom": "N", "its_metals_(and_how_many_O_each_has)": "Ga at 1.90 Å (3 O), Ga at 1.91 Å (3 O), Ga at 1.96 Å (3 O), Zn at 2.39 Å (3 O)", "Bader_charge_e": -1.24, "spin": 0.67, "is_the_defect's_own_atom": true}], "from_the_chosen_site_Å": 0.16, "film's_change": {"furthest_move": "Ga by 0.59 Å", "move_over_0.5_Å": "1 Ga", "bonds_broken": "1 Ga–O"}, "atoms_within_3.5_Å_xyz": "N 0.00 0.00 0.00; Ga -0.74 1.43 1.00; Ga 1.68 -0.85 0.34; Ga -1.20 -0.81 -1.32; Zn -0.93 -1.77 1.30; O 1.27 1.92 -1.32; O 0.82 -2.53 0.12; O -2.17 -1.72 -0.05; O -1.40 0.65 -2.37; O -2.00 0.51 2.02; O 0.79 2.51 1.39; O 2.32 -0.25 1.94; O -0.27 -1.79 -2.56; O -1.73 2.63 0.03; O 3.12 -0.49 -0.76; O -0.12 -1.69 2.91", "formation_energy_eV": {"r²SCAN": 4.62, "HSE06": 4.78, "DD-PBE0": 4.81, "HISS": 4.96, "HSE06, relaxed": 4.78}}, {"charge": "−1", "starting_structures": "25", "it_is": "a nitride ion", "its_anions": [{"atom": "N", "its_metals_(and_how_many_O_each_has)": "Ga at 1.84 Å (3 O), Ga at 1.85 Å (3 O), Ga at 1.88 Å (3 O), Zn at 2.04 Å (3 O)", "Bader_charge_e": -1.64}], "from_the_chosen_site_Å": 0.05, "film's_change": {"furthest_move": "Ga by 0.74 Å", "move_over_0.5_Å": "1 Ga", "bonds_broken": "1 Ga–O", "bonds_made": "1 Ga–O and 1 Zn–O"}, "atoms_within_3.5_Å_xyz": "N 0.00 0.00 0.00; Ga -0.68 1.51 0.80; Ga 1.69 -0.73 0.16; Ga -1.07 -0.68 -1.39; Zn -0.88 -1.42 1.17; O 1.00 -2.49 -0.11; O -2.18 -1.60 -0.21; O -1.99 0.67 1.91; O 1.35 2.13 -1.55; O 2.36 -0.17 1.79; O -1.35 0.70 -2.57; O 0.83 2.63 1.20; O -0.25 -1.71 -2.69; O -1.67 2.73 -0.19; O 3.15 -0.37 -0.94; O -0.18 -1.69 2.86", "its_own_atoms'_wavenumbers_cm⁻¹": [812, 717, 454], "highest_filled_Kohn–Sham_level,_where_it's_over_the_valence_edge_and_lies_at_the_defect,_from_the_conduction_edge_eV": {"r²SCAN": -0.64, "HSE06": -1.62, "DD-PBE0": -2.46, "HISS": -2.45, "HSE06, relaxed": -1.66}, "formation_energy_eV": {"r²SCAN": 4.11, "HSE06": 3.9, "DD-PBE0": 3.55, "HISS": 3.72, "HSE06, relaxed": 3.85}, "of_which_the_images'_correction_in_r²SCAN_eV": 0.1, "to_add_for_a_free_energy_eV": {"against": "1 bar of N₂ and 0.2 bar of O₂", "100 °C": -0.04}}], "between_the_charges'_forms_in_r²SCAN_Å": {"+1 and 0": 1.0, "+1 and −1": 1.2, "0 and −1": 0.2}, "levels_from_the_conduction_edge_eV": {"(+1/−1)": {"r²SCAN": -0.57, "HSE06": -0.77, "DD-PBE0": -1.15, "HISS": -1.23, "HSE06, relaxed": -0.81}, "(+1/0)": {"r²SCAN": -0.63, "HSE06": -0.66, "DD-PBE0": -1.05, "HISS": -1.21, "HSE06, relaxed": -0.68}, "(0/−1)": {"r²SCAN": -0.51, "HSE06": -0.89, "DD-PBE0": -1.26, "HISS": -1.25, "HSE06, relaxed": -0.93}}, "those_levels_over_the_valence_edge_eV": {"(+1/−1)": {"r²SCAN": 0.78, "HSE06": 1.7, "DD-PBE0": 2.18, "HISS": 2.16, "HSE06, relaxed": 1.7}, "(+1/0)": {"r²SCAN": 0.72, "HSE06": 1.81, "DD-PBE0": 2.28, "HISS": 2.18, "HSE06, relaxed": 1.82}, "(0/−1)": {"r²SCAN": 0.84, "HSE06": 1.58, "DD-PBE0": 2.07, "HISS": 2.14, "HSE06, relaxed": 1.58}}, "correlation_energy_U,_the_second_electron's_level_less_the_first's_eV": {"r²SCAN": 0.12, "HSE06": -0.23, "DD-PBE0": -0.21, "HISS": -0.04, "HSE06, relaxed": -0.24}, "stablest_of_these_charges_at_the_conduction_edge,_before_any_hop": {"r²SCAN": "−1", "HSE06": "−1", "DD-PBE0": "−1", "HISS": "−1", "HSE06, relaxed": "−1"}, "those_methods_agree_on_it": true, "formation_energy_of_this_site's_bare_vacancy,_before_any_settling_elsewhere,_by_charge_eV": {"+2": {"r²SCAN": 2.57, "HSE06": 2.83, "DD-PBE0": 3.62, "HISS": 4.0, "HSE06, relaxed": 2.89}, "0": {"r²SCAN": 3.74, "HSE06": 3.61, "DD-PBE0": 3.67, "HISS": 4.15, "HSE06, relaxed": 3.62}}, "energy_of_filling_it_from_½N₂,_with_electrons_at_the_conduction_edge_eV": {"from charge 0 to −1": {"r²SCAN": 0.36, "HSE06": 0.28, "DD-PBE0": -0.12, "HISS": -0.44, "HSE06, relaxed": 0.23}, "from charge +2 to −1": {"r²SCAN": 1.53, "HSE06": 1.06, "DD-PBE0": -0.07, "HISS": -0.29, "HSE06, relaxed": 0.96}}, "note_on_the_runs": "A run of rough relaxations has up to four, with the time of all and the steps of the longest.", "run_times": ["rough r²SCAN relaxations of a search, in our DFT code, 26 runs (171 atoms): 152 to 933 s each on 4 vCPUs (AMD EPYC, Intel Xeon).", "relaxations with a learned potential, and not DFT, 2 runs (171 atoms): 7 s each on one shared H100.", "r²SCAN relaxation and single point, in our DFT code, 3 runs (171 atoms): 276 to 546 s each on 8 vCPUs (AMD EPYC, Intel Xeon).", "single points in HSE06, DD-PBE0, HISS, with the search for lower states, in our DFT code, 3 runs (171 atoms): 44 to 88 s each on one H100.", "HSE06 relaxation and single point, in our DFT code, 3 runs (171 atoms): 26 to 42 s each on one H100.", "r²SCAN force constants by finite differences, in our DFT code, 3 runs (171 atoms): 168 to 879 s each on 8 vCPUs (AMD EPYC, Intel Xeon).", "the molecule N₂ in each method, with its modes, in our DFT code (2 atoms): 489 s on 8 vCPUs (Intel Xeon).", "the molecule O₂ in each method, in our DFT code (2 atoms): 291 s on 8 vCPUs (AMD EPYC).", "rough r²SCAN relaxations of a search, in our DFT code (171 atoms): 77 s on 8 vCPUs (AMD EPYC).", "r²SCAN relaxation and single point, in our DFT code (171 atoms): 12 s on one H200.", "single points in HSE06, DD-PBE0, HISS, with the search for lower states, in our DFT code (171 atoms): 38 s on one H200.", "HSE06 relaxation and single point, in our DFT code (171 atoms): 22 s on one H200.", "single points in r²SCAN, HSE06, DD-PBE0, HISS, with the search for lower states, in our DFT code (171 atoms): 121 s on one H200.", "single points in HSE06, with the search for lower states, in our DFT code (171 atoms): 41 s on one H200."]}